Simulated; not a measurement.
{"formula": "Na2Pd(OH)6", "space_group": "P-3", "property": "refractive index and optical absorption", "method": {"name": "r²SCAN+rVV10 by independent particles, moved to HSE06's gap, without excitons, local fields, phonons or spin–orbit coupling", "program": "dft", "known_error": "In our tests on 54 crystals with direct gaps over 1.2 eV, it missed the refractive index measured below the gap by 3% on average, while Abbe numbers were about a quarter too high, and absorption near the edge was often only half the measured."}, "notes": ["Local fields would lower the index and the absorption most for light polarised perpendicular to its layers. In our tests on four layered semiconductors, that index less the one within the layers was 0.2 to 0.6 too high, so a large birefringence may be half the real one, and a small one many times too small or of the wrong sign.", "If this gap lies between the filled and the empty d levels of Pd, excitations within that shell can absorb light far below it.", "The onsets share the error of HSE06's gap. We have no test on such crystals, and in our tests on nine compounds of Pd, Pt or Ir without moments, none an oxide, fluoride or chloride, HSE06 missed the measured gap by 0.3 eV on average, either way.", "The remaining notes are on the crystal's structure and ground state.", "In our tests on compounds of Rh, Ir, Pd, Pt or Au with oxygen or a halogen, the gap in r²SCAN+rVV10 was typically 30 to 50% narrower than HSE06's, which may itself be too wide."], "structure": {"cell": {"a": 5.73, "c": 4.56}, "sites": [["Na", "2d", "1/3", "2/3", 0.0586], ["Pd", "1a", 0, 0, 0], ["O", "6g", 0.0236, 0.3014, 0.7544], ["H", "6g", 0.1522, 0.3289, 0.5991]], "relaxed_in": "r²SCAN+rVV10", "starting_structure": "a calculated one, made by putting other elements into a structure from the Materials Project or the Crystallography Open Database and relaxing it with the learned potential PET-OMat"}, "values": {"refractive_index_at_long_wavelengths": 1.84, "electronic_permittivity": 3.39, "refractive_index_at_589_nm": 1.89, "refractive_index_at_589_nm_by_polarisation": {"across c": 1.88, "along c": 1.93}, "birefringence_at_long_wavelengths": 0.048, "birefringence_at_589_nm": 0.053, "abbe_number": 21, "onset_of_direct_absorption_at_1_per_μm_eV": 4.23, "onset_above_band_gap_eV": 0.32, "onset_of_direct_absorption_at_10_per_μm_eV": 4.46, "direct_absorption_at_589_nm_per_μm": 0, "efficiency_of_an_ideal_solar_cell_0.5_μm_thick_by_direct_absorption_percent": 0.0}, "ground_state": {"method": "r²SCAN+rVV10", "program": "dft", "energy_above_hull_meV_per_atom": 0, "magnetic_order": "none"}, "notes_on_the_results": {"notes": ["Every transition is moved up by 1.47 eV, which makes the least direct gap 3.95 eV, as in HSE06. The band gap in HSE06 is 3.91 eV, and without phonons nothing is absorbed between the two.", "The transition across r²SCAN+rVV10's least direct gap, at L, is forbidden or nearly so: its Kane energy 2|p|²/m is under 0.01 eV. The first transition at that point whose mean Kane energy is 1 eV or more lies 1.65 eV higher.", "Some polarisation reaches 1 per μm at 4.19 eV, and at 4.30 eV all of them do, a spread of 0.11 eV. By axis, it is first reached at 4.19 eV across c and 4.30 eV along c.", "Up to 11 eV, the mean ε₂, smoothed by 0.1 eV, has peaks of 1.4 at 4.6 eV, 6.4 at 5.5 eV, 6.8 at 6.5 eV and 1.8 at 10.0 eV."]}, "run_times": {"this_property": ["HSE06 single point with band energies (15 atoms, 80 k-points, bands at 3 k-points): 9 s on 16 vCPUs (AMD EPYC).", "r²SCAN+rVV10 single point with independent-particle optics (15 atoms, 150 k-points, 79 bands, k·p interpolation between the k-points): 40 s on 4 vCPUs (Intel Xeon).", "r²SCAN+rVV10 single point with independent-particle optics (15 atoms, 150 k-points, 1 k-point for the optics, 25 empty bands): 15 s on 4 vCPUs (Intel Xeon).", "Together these used 6.1 vCPU-minutes."]}}